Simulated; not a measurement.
{"formula": "Co2Ga2Sn", "space_group": "P-3m1", "property": "electric field gradients and quadrupole couplings", "method": {"name": "r²SCAN", "program": "dft", "known_error": "In our tests on 74 crystals, none a known magnet or with a U, 83 quadrupole couplings lay typically 10% from the measured ones, but small ones can be far off, and in four salts with nearly degenerate d orbitals Fe's Mössbauer splittings were mostly 1.6 to 3 times too large."}, "notes": ["The gradients are for atoms at rest. Vzz is the tensor's principal value of largest size. A coupling is the size of eQVzz/h, for the isotope's tabulated quadrupole moment Q (Stone, IAEA, INDC(NDS)-0833, 2021).", "Spin–orbit coupling is left out, which can move the gradients at and beside Sn. In our tests it moved some heavy elements' by next to nothing, and Bi's in Bi₂Se₃ by over half.", "The gradients are those of the magnetic state, whose order, uneven filling of the orbitals or slight distortion can give a site a gradient or an asymmetry that the structure's symmetry forbids. Where it makes a site's atoms differ, the largest is given. An NQR line leaves out the hyperfine field of that order, which would split it.", "The remaining notes are on the crystal's structure and ground state.", "r²SCAN puts the magnetic metals Cr, Fe and Co too low in energy beside many of their compounds, so one that has been made can seem unstable, most of all where that element is among its competing phases. r²SCAN puts grey tin, the reference for Sn, about 0.1 eV per atom too far below white tin, the metal (against the real difference in Mehl et al., arXiv:2010.07168). So a metal's formation energy can be about 0.1 eV too high for each Sn atom, as our fit to measured intermetallics also finds, with a wide scatter. That changes its energy above the hull only where elemental Sn is a competing phase.", "r²SCAN can give a metal moments that are too large, or that the real one lacks, and can choose the wrong order."], "caution": "Some of these results are doubtful; see the notes after them.", "values": {"sites": {"Co": {"Vzz_1e21_V_per_m2": -1.47, "asymmetry": 0.52, "isotope": "59Co", "quadrupole_coupling_size_MHz": 15.0, "highest_NQR_line_MHz": 3.12}, "Ga": {"Vzz_1e21_V_per_m2": -9.26, "asymmetry": 0.02, "Vzz_axis": "along c (towards a neighbouring Co)", "isotope": "69Ga", "quadrupole_coupling_size_MHz": 38.3, "highest_NQR_line_MHz": 19.1}, "Sn": {"Vzz_1e21_V_per_m2": 26.6, "asymmetry": 0.03}}}, "structure": {"cell": {"a": 4.2, "c": 4.875}, "sites": [["Co", "2d", "1/3", "2/3", 0.143], ["Ga", "2d", "1/3", "2/3", 0.6332], ["Sn", "1a", 0, 0, 0]], "relaxed_in": "r²SCAN", "starting_structure": "a guess, made by putting other elements into a known structure and scaling its cell"}, "ground_state": {"method": "r²SCAN", "program": "dft", "energy_above_hull_meV_per_atom": 126, "magnetic_order": "antiferromagnetic"}, "notes_on_the_results": {"notes": ["By Löwdin's projections, Ga's p orbital along the axis of Vzz holds 0.88 electrons, and the two across it 0.70 each on average. These counts move charge from anions to cations, so they compare only between sites with like neighbours, and to about 0.03 electron. In our tests an imbalance of under 0.2 electron followed the gradient poorly.", "At Co and Sn, a coarser mesh of k-points may change the gradient by up to a quarter, or by 0.04 × 10²¹ V/m² where it is small.", "The remaining notes are on the crystal's structure and ground state.", "In its magnetic order, a distortion strains the crystal by up to 0.4% and shifts atoms by up to 0.01 Å, which is averaged out in the structure that is given."]}, "run_times": {"this_property": ["r²SCAN single point with electric field gradients, 2 runs (10 atoms, spin-polarised): 65 s (1,248 k-points) and 2.4 min (2,688 k-points) on 16 vCPUs (AMD EPYC).", "r²SCAN single point (10 atoms, 576 k-points, spin-polarised): 44 s on 16 vCPUs (AMD EPYC).", "Together these used 68 vCPU-minutes."]}}